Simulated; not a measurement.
{"formula": "CuAlSeS", "space_group": "I2_12_12_1", "property": "point defect", "of": {"defect": "Se vacancy"}, "method": {"name": "DD-RSH-CAM supercell at one k-point, with the atoms held where r²SCAN left them after a search in PBEsol, and corrected for its size", "program": "VASP 6.6.1, with our DFT code for the band gap and the permittivities, and pydefect 0.10.1 for the correction", "known_error": "Seven anion vacancies' levels were 0.2 eV from measured ones on average."}, "notes": ["Charges from +2 to −2 were calculated, in a supercell of 48 atoms whose images lie 10.2 Å apart. There, at one mean-value k-point, away from Γ, VASP relaxed 13 defect structures with PBEsol, and then, with r²SCAN, the best at each charge that the defect held. A relaxation stops, often at its first step in the second functional, once it is predicted to gain under 4 meV more in the first or 8 meV in the second, and that gain is counted. One that runs out of steps may have up to 50 meV left. The size correction (after Kumagai and Oba) uses a static permittivity of 8.3 to 8.6 by axis.", "Only the nearest neighbours are listed, so longer bonds may be left out.", "The remaining notes are on the crystal's structure and ground state.", "r²SCAN puts Cu's and Ag's filled d levels too high, so such a compound's gap is typically 0.6 to 1.1 eV too narrow, and can close."], "structure": {"cell": {"a": 5.447, "b": 5.436, "c": 10.765}, "sites": [["Cu", "4c", 0, 0.25, 0.1395], ["Al", "4c", 0, 0.25, 0.6297], ["Se", "4b", 0.25, 0.4978, 0], ["S", "4a", 0.2614, 0, 0.25]], "relaxed_in": "r²SCAN", "starting_structure": "a calculated one from the Materials Project"}, "values": {"host_band_gap_eV": 3.35, "stable_charges": [2, 0, -1, -2], "transition_levels": [{"charges": "+2/0", "above_valence_band_eV": 0.97, "below_conduction_band_eV": 2.38}, {"charges": "0/-1", "above_valence_band_eV": 2.27, "below_conduction_band_eV": 1.08}, {"charges": "-1/-2", "above_valence_band_eV": 2.87, "below_conduction_band_eV": 0.48}]}, "ground_state": {"method": "r²SCAN", "program": "our DFT code", "energy_above_hull_meV_per_atom": 9, "magnetic_order": "none"}, "notes_on_the_results": {"notes": ["VASP then ran DD-RSH-CAM on five of the defect's structures and on the perfect cell, with the atoms held. Those are the states that were stable in r²SCAN or might become so, and the hybrid hasn't tested any other charge. The valence-band top is the perfect cell's highest level, moved by r²SCAN's step from its k-point to the true top, and the gap of 3.4 eV is DD-RSH-CAM's by our DFT code. DD-RSH-CAM's share of exact exchange falls from 100% at short range to 16% at long range, which is the inverse of the crystal's electronic permittivity, and is half way between at 0.4 Å. In our tests DD-RSH-CAM gives Cu₂O its measured gap, but makes those of CuCl, CuBr and CuI 0.5 to 0.8 eV too wide.", "As the Fermi level rises through the gap, the defect's charge goes from +2 to 0, then −1, then −2. (+2/0) lies 0.97 eV above the valence-band top and 2.38 eV below the conduction-band bottom. It takes more than one electron at once (negative U), and there the charge +1 lies 1.04 eV higher. (0/−1) lies 2.27 eV above the valence-band top and 1.08 eV below the conduction-band bottom. (−1/−2) lies 2.87 eV above the valence-band top and 0.48 eV below the conduction-band bottom.", "Counting from the valence-band top, the study from r²SCAN's energies, in HSE06's gap of 2.6 eV, has (+2/0) at 0.56 eV; (0/−1) at 1.86 eV; (−1/−2) at 2.52 eV. That puts (+2/0) 2.06 eV, (0/−1) 0.77 eV and (−1/−2) 0.10 eV below HSE06's conduction-band bottom.", "At a charge of +2, one Al atom nearby moves 1.0 Å away from the site, and then has 2 S at 2.22 Å and 1 Se at 2.32 Å, while one other Al atom moves 0.9 Å away from the site. At a charge of 0, one Cu atom nearby moves 1.0 Å towards the site, and then has 1 Cu at 2.50 Å, 2 S at 2.54 to 2.65 Å, 1 Se at 2.68 Å and 2 Al at 2.74 to 2.87 Å, while one other Cu atom moves 0.9 Å towards the site. At a charge of −1, with one unpaired electron and 61% of the atoms' spin on two Al and two Cu, one Cu atom nearby moves 1.2 Å towards the site, and then has 2 Al at 2.49 to 2.78 Å, 1 Cu at 2.51 Å, 2 S at 2.63 to 2.88 Å and 1 Se at 2.85 Å, while one other Cu atom moves 0.9 Å towards the site. At a charge of −2, its 2 nearest Al (at first 2.38 Å away) move about 0.4 Å inwards, and its 2 nearest Cu (at first 2.43 Å away) move about 0.7 Å inwards."]}, "run_times": {"this_property": ["Our DFT code, r²SCAN DFPT permittivity and Born charges with their ground state (8 atoms, 96 k-points, further k-points of its own for the field's response): 18 s on 16 vCPUs (AMD EPYC).", "Our DFT code, RPA@r²SCAN dielectric matrix at one q-point with its ground state (8 atoms, 4 k-points, 665 empty bands, 150 eV screening cutoff): 11 s on 16 vCPUs (AMD EPYC).", "Our DFT code, DD-RSH-CAM single point (8 atoms, 75 k-points): 47 s on 16 vCPUs (AMD EPYC).", "Our DFT code, DD-RSH-CAM's screened stand-in single point with band energies (8 atoms, 75 k-points, bands at 3 k-points): 65 s on 16 vCPUs (AMD EPYC).", "Our DFT code, r²SCAN single point (8 atoms, 72 k-points): 6 s on 4 vCPUs (AMD EPYC 9R45).", "Our DFT code, HSE06 single point with band energies (8 atoms, 75 k-points, bands at 3 k-points): 55 s on 16 vCPUs (AMD EPYC).", "Our DFT code, r²SCAN single point with band energies (8 atoms, 128 k-points, bands at 4 k-points): 11 s on 4 vCPUs (AMD EPYC).", "Our DFT code, r²SCAN DFPT Γ-point phonons, permittivity and Born charges with their ground state (8 atoms, 96 k-points, further k-points of its own for the field's response): 32 s on 16 vCPUs (AMD EPYC).", "pydefect, finite-size charge corrections, 18 runs: 2 to 3 s each on 4 vCPUs (AMD EPYC), summing to 48 s.", "Its runs, timed or not, include those on the perfect crystal, and the semilocal search for the defect's structures."]}}